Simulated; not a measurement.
{"material": "amorphous Al₀.₇Tm₀.₃O₁.₅ on monolayer WSe₂", "family": "amorphous insulators on monolayer channels", "design": {"channel": "WSe2", "host": "Al", "guest": "Tm", "share": 0.3, "nitrogen": 0}, "what": "one periodic stack of amorphous Al₀.₇Tm₀.₃O₁.₅ and monolayer WSe₂, with two interfaces", "formula": "Al38Tm16W12H8O85Se24", "method": "A stack is periodic, with one perfect trigonal prismatic sheet of 12 formula units between the two faces of a film of the insulator. The film was melted and quenched alone by the learned potential PET-MAD, with every mass set to 25 u, and four hydrogens on each face, which extra anions balance (two H₂O in an oxide). Restraints kept it within 21 Å, the anions apart, and each hydrogen on an anion near its face. That potential, with D3's dispersion, laid the sheet on the film and set the stack's height. Then r²SCAN+rVV10 relaxed its atoms for up to about eight steps at Γ, and r²SCAN at one other k-point lined up the sheet and the film's middle by the potentials at their atoms. The insulator's edges are medians over 6 cells of the glass alone, which PET-MAD quenched and r²SCAN relaxed. They are from PBE0 with 1/ε∞ of exact exchange, in one snapshot of PET-MAD's zero-point and 300 K vibrations. The sheet is cut from the 2H crystal, as r²SCAN+rVV10 relaxes that. Its edges are the free sheet's in HSE06, each moved as spin–orbit coupling moves r²SCAN's. The code is our DFT code, but for the crystal, the spin–orbit shifts and the glass's ε∞, which are VASP's.", "check_against_measurements": {"summary": "This method failed its check, against 20 barriers for holes by photoemission on MoS₂ and WS₂ of one or more layers. A change of insulator was 1.31 eV off (root mean square), where 0.5 was allowed and predicting no change gives 1.28. The values were 1.0 eV off, and the worst, one each of TiO₂ and ZnO, 2.5 eV. Three changes of channel on silica were 0.95 eV off, against 0.57. Six conduction edges by internal photoemission were from 0.4 eV too low to 1.4 eV too high. These figures are from before hydrogen was tethered to the anions in the melt. The channel's gap, which the barrier for electrons subtracts, is unchecked, as are the density, the permittivity and the bonds.", "properties": {}}, "known_limit": "Where our DFT code holds a lanthanide's 4f shell in the core, it uses pslibrary's PAW files with an added f projector. That projector was set by agreement with VASP, so a repeat in VASP isn't wholly independent.", "caveats": ["The barriers rest on the dipoles of the film's faces, which the potential and the assumed amount of hydrogen set, and the standard errors leave that out. The potential feels no long-range field, and nothing keeps a film unpolarised. So a stack's barriers are for the film's middle, between faces whose own can differ by 2 eV. An insulator that is grown on a sheet may meet it quite differently, and its screening of the sheet's gap isn't included.", "A stack has a gap if r²SCAN gives it over 0.3 eV at its one k-point. The others are averaged in, and the mean is unsound if they are the majority.", "The learned potential treated Tm as Lu. DFT has Tm with its 4f shell in the core, so the edges leave out any 4f levels.", "By our own rule, a cell is partly crystallised if its cations' strongest Bragg peak is over half a perfect crystal's. Glassy ones have 0.15 to 0.4 of it, and some lie between.", "The hybrid's gaps of these glasses can miss those of real films by about 2 eV either way. Silica's is 9.9 eV against a measured 8.9 (Afanas'ev and Stesmans, 2000).", "The quick quench leaves defects in some films, such as molecules of water, or silicon with under four anions."], "this_stack": {"electron_barrier_ev": 1.365, "hole_barrier_ev": 3.424, "r2scan_gap_at_one_k_point_ev": 2.273}, "mean_of_all_stacks": {"electron_barrier_ev": 1.728, "hole_barrier_ev": 3.062, "percent_with_a_gap": 100.0}, "partly_crystallised": false, "strongest_bragg_peak_of_the_cations": 0.188, "closest_pair_across_without_hydrogen": {"atoms": "Se–O", "angstrom": 3.09}, "hydrogens_on_no_anion": 0, "oxygens_with_two_or_more_hydrogens": 1, "quench_ps": 15.0, "structure_from_learned_potential": {"lattice_angstrom": [[11.424, 0.0, 0.0], [-5.712, 9.894, 0.0], [0.0, 0.0, 24.92]], "sites_fractional": [["W", 0.1712, 0.6749, 0.0639], ["Se", 0.8384, 0.3417, 0.9963], ["Se", 0.8393, 0.3427, 0.1298], ["W", 0.3383, 0.0081, 0.0639], ["Se", 0.0055, 0.6755, 0.9966], ["Se", 0.0045, 0.6747, 0.1308], ["W", 0.173, 0.1749, 0.063], ["Se", 0.8385, 0.8412, 0.9968], ["Se", 0.8384, 0.8417, 0.1303], ["W", 0.3385, 0.508, 0.0639], ["Se", 0.0055, 0.1748, 0.9964], ["Se", 0.0069, 0.177, 0.1286], ["W", 0.5053, 0.8418, 0.0641], ["Se", 0.1732, 0.5097, 0.9967], ["Se", 0.1715, 0.5082, 0.1306], ["W", 0.5054, 0.3417, 0.0634], ["Se", 0.1719, 0.0073, 0.9967], ["Se", 0.1718, 0.0086, 0.1304], ["W", 0.672, 0.6743, 0.0638], ["Se", 0.3392, 0.3421, 0.9966], ["Se", 0.3386, 0.341, 0.1302], ["W", 0.8388, 0.0082, 0.0632], ["Se", 0.5057, 0.6753, 0.9974], ["Se", 0.5051, 0.6748, 0.1308], ["W", 0.6723, 0.1756, 0.0635], ["Se", 0.3384, 0.8415, 0.9976], ["Se", 0.3382, 0.8413, 0.1306], ["W", 0.8386, 0.5087, 0.0633], ["Se", 0.5049, 0.1742, 0.9968], ["Se", 0.5056, 0.1754, 0.1303], ["W", 0.0052, 0.8414, 0.0637], ["Se", 0.6717, 0.5085, 0.9964], ["Se", 0.6718, 0.5077, 0.1305], ["W", 0.0057, 0.3433, 0.0629], ["Se", 0.6723, 0.0083, 0.9972], ["Se", 0.6728, 0.0092, 0.1303], ["Al", 0.045, 0.9291, 0.6294], ["O", 0.3886, 0.5797, 0.54], ["O", 0.3173, 0.5986, 0.2611], ["O", 0.7722, 0.8731, 0.8689], ["O", 0.5616, 0.3749, 0.7623], ["O", 0.9597, 0.2438, 0.415], ["O", 0.7035, 0.7837, 0.2803], ["Al", 0.4811, 0.6212, 0.4361], ["O", 0.3066, 0.9059, 0.7712], ["O", 0.5163, 0.6314, 0.8425], ["Al", 0.8116, 0.7444, 0.4587], ["O", 0.1895, 0.4603, 0.7707], ["Al", 0.6836, 0.0877, 0.2973], ["O", 0.1916, 0.9068, 0.6489], ["Tm", 0.4913, 0.7333, 0.2957], ["Tm", 0.9211, 0.5403, 0.5451], ["O", 0.4905, 0.8394, 0.8962], ["O", 0.2979, 0.5748, 0.4271], ["O", 0.988, 0.5391, 0.2707], ["O", 0.7975, 0.0606, 0.3384], ["O", 0.6379, 0.8592, 0.5629], ["O", 0.9565, 0.7596, 0.6783], ["Al", 0.5497, 0.9086, 0.6193], ["O", 0.6462, 0.6912, 0.485], ["Al", 0.1972, 0.7217, 0.7798], ["O", 0.5939, 0.1451, 0.3369], ["O", 0.4091, 0.1452, 0.5961], ["Al", 0.2711, 0.0372, 0.7668], ["O", 0.2744, 0.04, 0.3167], ["O", 0.0128, 0.505, 0.4473], ["O", 0.6993, 0.1316, 0.7387], ["Al", 0.571, 0.6836, 0.5489], ["O", 0.873, 0.8374, 0.6028], ["O", 0.249, 0.4935, 0.6543], ["Al", 0.6638, 0.2237, 0.5057], ["Al", 0.6629, 0.1552, 0.6733], ["O", 0.7005, 0.5435, 0.299], ["O", 0.4905, 0.0078, 0.667], ["O", 0.1344, 0.9635, 0.4178], ["O", 0.827, 0.313, 0.538], ["Tm", 0.6424, 0.5855, 0.791], ["O", 0.9242, 0.3048, 0.8217], ["O", 0.7277, 0.2592, 0.4395], ["O", 0.6536, 0.3027, 0.6628], ["O", 0.7113, 0.066, 0.6275], ["O", 0.8546, 0.9168, 0.442], ["Al", 0.3542, 0.7591, 0.4206], ["O", 0.3561, 0.1337, 0.7099], ["Al", 0.8942, 0.3562, 0.4145], ["O", 0.7924, 0.2205, 0.2561], ["Al", 0.7795, 0.6688, 0.6333], ["Al", 0.3896, 0.3085, 0.7355], ["Al", 0.871, 0.2206, 0.7605], ["O", 0.6849, 0.5787, 0.6945], ["O", 0.8233, 0.3855, 0.354], ["O", 0.0313, 0.3502, 0.316], ["Al", 0.0578, 0.1076, 0.7347], ["O", 0.093, 0.6889, 0.3657], ["Tm", 0.4957, 0.8974, 0.7445], ["Tm", 0.8734, 0.0373, 0.602], ["Al", 0.9794, 0.2951, 0.5408], ["Tm", 0.401, 0.9679, 0.3333], ["Al", 0.9672, 0.1948, 0.3484], ["Tm", 0.6938, 0.9504, 0.4845], ["O", 0.4375, 0.4524, 0.461], ["O", 0.356, 0.7549, 0.3493], ["O", 0.1502, 0.343, 0.4904], ["Al", 0.8036, 0.9262, 0.8022], ["O", 0.077, 0.6533, 0.6031], ["Tm", 0.0476, 0.1262, 0.4551], ["Al", 0.6441, 0.5566, 0.3639], ["O", 0.423, 0.3709, 0.6646], ["O", 0.0153, 0.0482, 0.6677], ["O", 0.2397, 0.4702, 0.8635], ["Al", 0.928, 0.5695, 0.8048], ["Tm", 0.5546, 0.3703, 0.6012], ["O", 0.2554, 0.728, 0.4878], ["O", 0.8941, 0.1129, 0.5162], ["Tm", 0.25, 0.6272, 0.5906], ["Al", 0.1617, 0.5143, 0.4743], ["O", 0.8995, 0.0464, 0.2445], ["Al", 0.3614, 0.0461, 0.6535], ["O", 0.5407, 0.6282, 0.369], ["O", 0.3373, 0.3148, 0.565], ["O", 0.0478, 0.0998, 0.3622], ["O", 0.5652, 0.0405, 0.5074], ["O", 0.541, 0.9359, 0.279], ["Al", 0.3568, 0.5627, 0.8038], ["O", 0.0397, 0.7372, 0.7811], ["Al", 0.3865, 0.9074, 0.5179], ["O", 0.2092, 0.2536, 0.7243], ["Al", 0.4817, 0.3229, 0.4546], ["Tm", 0.4779, 0.5799, 0.6757], ["O", 0.9148, 0.0837, 0.7703], ["Tm", 0.8328, 0.8903, 0.3494], ["O", 0.2865, 0.1885, 0.4759], ["Al", 0.128, 0.4684, 0.7078], ["O", 0.4357, 0.5048, 0.7552], ["O", 0.1485, 0.6439, 0.709], ["Al", 0.2881, 0.1304, 0.547], ["O", 0.0897, 0.4828, 0.5413], ["O", 0.5124, 0.7873, 0.6713], ["Tm", 0.9276, 0.6519, 0.3198], ["Al", 0.3193, 0.4065, 0.5138], ["O", 0.8006, 0.6889, 0.39], ["O", 0.6343, 0.8868, 0.7936], ["Al", 0.0927, 0.7275, 0.6649], ["O", 0.3295, 0.1877, 0.8059], ["Tm", 0.173, 0.572, 0.314], ["O", 0.7805, 0.5348, 0.598], ["O", 0.0956, 0.9839, 0.7593], ["O", 0.8393, 0.4818, 0.7497], ["O", 0.3516, 0.7121, 0.7851], ["O", 0.4632, 0.1768, 0.419], ["Tm", 0.1013, 0.7595, 0.4425], ["Al", 0.1261, 0.9979, 0.3464], ["Al", 0.5972, 0.8048, 0.8594], ["Al", 0.3066, 0.0482, 0.4432], ["O", 0.338, 0.9108, 0.4195], ["O", 0.8021, 0.5777, 0.8454], ["O", 0.9202, 0.6963, 0.489], ["Al", 0.6325, 0.2703, 0.3842], ["O", 0.9737, 0.3185, 0.7066], ["O", 0.8144, 0.7945, 0.768], ["O", 0.5161, 0.7988, 0.4437], ["Tm", 0.2006, 0.2672, 0.6369], ["O", 0.3959, 0.8415, 0.5804], ["Al", 0.8936, 0.3687, 0.29], ["Al", 0.0872, 0.4318, 0.8273], ["O", 0.6046, 0.4108, 0.3987], ["O", 0.1277, 0.0594, 0.5784], ["Al", 0.9669, 0.8146, 0.747], ["O", 0.6036, 0.6093, 0.6028], ["O", 0.9852, 0.8608, 0.3158], ["O", 0.5754, 0.316, 0.5131], ["O", 0.0813, 0.5828, 0.8284], ["O", 0.0245, 0.2485, 0.6], ["Al", 0.692, 0.4236, 0.7149], ["O", 0.2857, 0.9831, 0.5112], ["H", 0.872, 0.1152, 0.2401], ["H", 0.7524, 0.8499, 0.2524], ["H", 0.9483, 0.053, 0.2118], ["H", 0.6885, 0.6014, 0.2737], ["H", 0.8324, 0.645, 0.8734], ["H", 0.4157, 0.2231, 0.8235], ["H", 0.2629, 0.4989, 0.9002], ["H", 0.5219, 0.9329, 0.9062]]}, "structure_after_r2scan": {"lattice_angstrom": [[11.424, 0.0, 0.0], [-5.712, 9.894, 0.0], [0.0, 0.0, 24.92]], "sites_fractional": [["W", 0.1637, 0.7236, 0.0801], ["Se", 0.8296, 0.3909, 0.0123], ["Se", 0.8298, 0.3903, 0.1465], ["W", 0.3301, 0.0568, 0.0803], ["Se", 0.997, 0.7239, 0.013], ["Se", 0.9967, 0.7237, 0.1472], ["W", 0.1644, 0.224, 0.0795], ["Se", 0.8297, 0.8896, 0.0125], ["Se", 0.8306, 0.8916, 0.1466], ["W", 0.3298, 0.5565, 0.0807], ["Se", 0.9972, 0.2244, 0.0124], ["Se", 0.9972, 0.2258, 0.145], ["W", 0.4967, 0.8897, 0.0799], ["Se", 0.1649, 0.5583, 0.0126], ["Se", 0.163, 0.5568, 0.1473], ["W", 0.4965, 0.3901, 0.0802], ["Se", 0.1638, 0.0566, 0.0129], ["Se", 0.1632, 0.0574, 0.1471], ["W", 0.6636, 0.7237, 0.0803], ["Se", 0.3308, 0.3911, 0.0129], ["Se", 0.3297, 0.3897, 0.1475], ["W", 0.8295, 0.0568, 0.0792], ["Se", 0.4966, 0.7222, 0.0135], ["Se", 0.4968, 0.7236, 0.1477], ["W", 0.6636, 0.2235, 0.0796], ["Se", 0.3303, 0.8904, 0.0131], ["Se", 0.3304, 0.89, 0.1474], ["W", 0.8302, 0.5571, 0.0799], ["Se", 0.4961, 0.2234, 0.0131], ["Se", 0.4975, 0.2235, 0.1472], ["W", 0.9968, 0.8905, 0.0799], ["Se", 0.6632, 0.5573, 0.0131], ["Se", 0.6635, 0.5568, 0.1472], ["W", 0.997, 0.3924, 0.0792], ["Se", 0.6626, 0.0563, 0.0124], ["Se", 0.6631, 0.0565, 0.1463], ["Al", 0.045, 0.916, 0.6252], ["O", 0.3886, 0.5664, 0.5335], ["O", 0.3129, 0.5767, 0.2609], ["O", 0.7751, 0.8544, 0.8648], ["O", 0.561, 0.3637, 0.7583], ["O", 0.9529, 0.2173, 0.4087], ["O", 0.707, 0.7668, 0.2751], ["Al", 0.4836, 0.6078, 0.4306], ["O", 0.307, 0.8943, 0.7664], ["O", 0.5163, 0.6214, 0.8398], ["Al", 0.8111, 0.7269, 0.4545], ["O", 0.1911, 0.4515, 0.767], ["Al", 0.6824, 0.0724, 0.2929], ["O", 0.1923, 0.8944, 0.6447], ["Tm", 0.4937, 0.7206, 0.2886], ["Tm", 0.9202, 0.5269, 0.5413], ["O", 0.5058, 0.8345, 0.9], ["O", 0.2994, 0.5634, 0.4197], ["O", 0.9951, 0.5276, 0.2674], ["O", 0.7868, 0.0372, 0.3361], ["O", 0.6393, 0.8475, 0.5569], ["O", 0.9576, 0.7475, 0.6741], ["Al", 0.5509, 0.8972, 0.6144], ["O", 0.6446, 0.6689, 0.4802], ["Al", 0.1979, 0.7099, 0.7759], ["O", 0.5927, 0.1319, 0.3313], ["O", 0.4086, 0.1327, 0.5913], ["Al", 0.2706, 0.0249, 0.7621], ["O", 0.2723, 0.0274, 0.3117], ["O", 0.0186, 0.4892, 0.437], ["O", 0.7007, 0.118, 0.7339], ["Al", 0.5713, 0.671, 0.5435], ["O", 0.872, 0.8244, 0.5991], ["O", 0.2494, 0.4813, 0.6497], ["Al", 0.6655, 0.2133, 0.4997], ["Al", 0.6641, 0.1438, 0.6687], ["O", 0.7, 0.521, 0.2946], ["O", 0.4915, 0.9965, 0.6625], ["O", 0.1353, 0.9478, 0.4131], ["O", 0.8276, 0.3005, 0.5326], ["Tm", 0.6432, 0.5738, 0.7888], ["O", 0.9262, 0.2905, 0.8178], ["O", 0.7296, 0.2449, 0.4336], ["O", 0.6534, 0.291, 0.659], ["O", 0.7118, 0.055, 0.6221], ["O", 0.8527, 0.8987, 0.4388], ["Al", 0.3602, 0.7496, 0.4161], ["O", 0.355, 0.1213, 0.7051], ["Al", 0.8966, 0.3372, 0.4066], ["O", 0.8002, 0.207, 0.2538], ["Al", 0.7781, 0.6558, 0.629], ["Al", 0.3893, 0.2956, 0.7316], ["Al", 0.8719, 0.2072, 0.7565], ["O", 0.6842, 0.5665, 0.69], ["O", 0.8207, 0.3737, 0.3487], ["O", 0.0286, 0.3397, 0.3177], ["Al", 0.058, 0.0955, 0.7307], ["O", 0.0996, 0.6882, 0.3586], ["Tm", 0.4981, 0.8879, 0.7409], ["Tm", 0.8751, 0.0254, 0.5969], ["Al", 0.9807, 0.2835, 0.5353], ["Tm", 0.3987, 0.9538, 0.3271], ["Al", 0.9642, 0.1712, 0.3395], ["Tm", 0.6977, 0.9444, 0.4787], ["O", 0.4338, 0.4365, 0.454], ["O", 0.3645, 0.7465, 0.3449], ["O", 0.1507, 0.3309, 0.4842], ["Al", 0.8042, 0.9124, 0.7988], ["O", 0.0778, 0.6416, 0.5987], ["Tm", 0.0476, 0.1123, 0.4496], ["Al", 0.6472, 0.5431, 0.3588], ["O", 0.4221, 0.3583, 0.6605], ["O", 0.0167, 0.0372, 0.6634], ["O", 0.2409, 0.4592, 0.8601], ["Al", 0.9288, 0.5593, 0.8019], ["Tm", 0.5539, 0.3586, 0.5966], ["O", 0.2585, 0.7155, 0.4825], ["O", 0.8968, 0.1013, 0.5114], ["Tm", 0.2499, 0.6145, 0.5852], ["Al", 0.1639, 0.5012, 0.4678], ["O", 0.9604, 0.1011, 0.2623], ["Al", 0.3619, 0.0341, 0.649], ["O", 0.5493, 0.6212, 0.3638], ["O", 0.3373, 0.3022, 0.5601], ["O", 0.0449, 0.0795, 0.3597], ["O", 0.5662, 0.0302, 0.5023], ["O", 0.54, 0.9236, 0.2721], ["Al", 0.3581, 0.5533, 0.8007], ["O", 0.0404, 0.7255, 0.777], ["Al", 0.3889, 0.8968, 0.5131], ["O", 0.2092, 0.242, 0.7206], ["Al", 0.4827, 0.3104, 0.4492], ["Tm", 0.4777, 0.5677, 0.6721], ["O", 0.9144, 0.0698, 0.7664], ["Tm", 0.8287, 0.8714, 0.3462], ["O", 0.2851, 0.1741, 0.4712], ["Al", 0.1294, 0.4562, 0.7037], ["O", 0.4373, 0.4955, 0.7522], ["O", 0.1494, 0.6314, 0.7049], ["Al", 0.2867, 0.1164, 0.5421], ["O", 0.0898, 0.472, 0.5346], ["O", 0.514, 0.7762, 0.6666], ["Tm", 0.9294, 0.641, 0.313], ["Al", 0.3192, 0.3922, 0.5081], ["O", 0.8047, 0.6735, 0.3852], ["O", 0.6354, 0.8769, 0.792], ["Al", 0.0937, 0.7153, 0.6607], ["O", 0.3299, 0.1756, 0.8013], ["Tm", 0.1749, 0.5587, 0.3164], ["O", 0.7794, 0.5218, 0.5939], ["O", 0.0953, 0.9713, 0.755], ["O", 0.8371, 0.4715, 0.7473], ["O", 0.3537, 0.7034, 0.7823], ["O", 0.4632, 0.1645, 0.4134], ["Tm", 0.1038, 0.7466, 0.4375], ["Al", 0.1239, 0.9811, 0.3422], ["Al", 0.6009, 0.7946, 0.8581], ["Al", 0.3078, 0.0358, 0.4382], ["O", 0.3421, 0.8998, 0.4146], ["O", 0.804, 0.5677, 0.8431], ["O", 0.9214, 0.6807, 0.4846], ["Al", 0.6342, 0.2585, 0.3787], ["O", 0.9753, 0.3058, 0.7027], ["O", 0.8133, 0.7812, 0.7633], ["O", 0.5203, 0.7852, 0.4397], ["Tm", 0.2007, 0.2544, 0.6326], ["O", 0.3978, 0.83, 0.5753], ["Al", 0.8965, 0.3586, 0.2867], ["Al", 0.0881, 0.4197, 0.8237], ["O", 0.607, 0.3988, 0.3945], ["O", 0.1271, 0.0457, 0.5742], ["Al", 0.9665, 0.8018, 0.7429], ["O", 0.6017, 0.5965, 0.5981], ["O", 0.9831, 0.8484, 0.31], ["O", 0.5767, 0.305, 0.5079], ["O", 0.0816, 0.5706, 0.8245], ["O", 0.0261, 0.2378, 0.5946], ["Al", 0.6917, 0.4126, 0.711], ["O", 0.2862, 0.9699, 0.5062], ["H", 0.9096, 0.1406, 0.2443], ["H", 0.7553, 0.8072, 0.2422], ["H", 0.0331, 0.1134, 0.2388], ["H", 0.6777, 0.5612, 0.2651], ["H", 0.833, 0.635, 0.871], ["H", 0.4135, 0.2094, 0.8206], ["H", 0.2685, 0.4871, 0.8964], ["H", 0.5429, 0.9257, 0.9126]]}, "definitions": "The barrier for holes is the channel's valence edge less the insulator's, and that for electrons is the insulator's conduction edge less the channel's. By our own rule, the glass's valence edge passes over one filled level for every 20 anions, which in oxides usually puts it 0.2 to 0.7 eV under the highest, and with nitrogen can put it further. Its conduction edge passes over up to as many empty levels that are spread over fewer than ten atoms.", "run_times": ["r²SCAN and HSE06 on the channel in our DFT code, 2 runs (3 to 12 atoms): 24 to 45 s each on 16 vCPUs (AMD EPYC, Intel Xeon).", "melt, quench and vibrations of the glass with PET-MAD, 6 runs (115 atoms): 1,409 to 2,331 s each on 4 vCPUs (AMD EPYC, Intel Xeon).", "r²SCAN relaxation of the glass in our DFT code, 6 runs (115 atoms): 147 to 387 s each on 16 vCPUs (AMD EPYC).", "levels of the glass in our DFT code, once with HSE06 and twice with dielectric-dependent PBE0, 6 runs (115 atoms): 240 to 818 s each on 16 vCPUs (AMD EPYC, Intel Xeon).", "melt and quench of the film with PET-MAD, 16 runs (147 atoms): 2,008 to 3,224 s each on 4 vCPUs (AMD EPYC).", "relaxation of the sheet on the film with PET-MAD and D3, 16 runs (183 atoms): 405 to 736 s each on 4 vCPUs (AMD EPYC, Intel Xeon).", "r²SCAN+rVV10 relaxation of the stack in our DFT code, 16 runs (183 atoms): 72 to 157 s each on 16 vCPUs (AMD EPYC)."]}